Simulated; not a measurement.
{"subject": "Diffusion of Pd in place of Al, with one Al vacancy, along the Σ5 (310)[001] symmetric tilt boundary of Al3Sc (L12)", "series": ["Vacancies, alone or with a guest, diffusing along the Σ5 (310)[001] symmetric tilt boundary of Al3Sc (L12), in which the moving element changes", "Diffusion of Pd in place of Al, with one Al vacancy, along grain boundaries of Al3Sc (L12), in which the boundary changes"], "method": "Plane-wave PAW r²SCAN, at a cutoff of 390 eV, with no spin–orbit coupling, zero-point energy, tunnelling or entropy. The periodic cell has 176 sites and one defect, 8.2 Å from its images. Its size is fixed, as are the atoms at its second boundary, 14.6 Å away. The perfect crystal's cell has 108 sites, and meshes that are about as dense. A learned potential proposed the defect's forms and the hops between them, some of several atoms at once, within about 4.5 Å of the boundary. An optimiser of ours then relaxed on r²SCAN's forces the forms that might be lowest, and the forms and saddles of the lowest routes, aiming at 0.03 eV/Å, on 4 k-points and with a Gaussian smearing of 0.25 eV. Those runs had no spin. It passed by those of the host's hops that the potential, corrected by the case's DFT results, put about 0.3 eV or more under their route's top. Hops in which atoms pass from site to site in a ring round the cell, or that take an antisite about half its width from the rest of the defect, were left out. Each relaxed hop was traced from end to end, in steps that move no atom by more than about 1 Å, so a short one may have no points but its ends and its top. No frequencies were calculated. Each energy is a single point on 19 k-points, with a search for lower electronic states, extrapolated from a smearing of 0.15 eV. There the program solves a few k-points and interpolates to the rest, and the search's trials take a coarser mesh. The other methods are such single points on r²SCAN's deciding structures, on 19 k-points, scaled to their own volume of Al3Sc: PBEsol (360 eV, lengths × 0.9961) and RPBE (360 eV, lengths × 1.0128). Lengths, charges and moments are r²SCAN's. A route is a chain of hops that carries Pd on without end, at least partly along the named direction, and its migration barrier is its highest point over that defect's lowest form. A guest and its vacancy or extra atom travel together, within about half the cell's width, so routes on which they part are left out. Of the host's atoms only Al was sent from site to site, so forms and routes with antisites weren't sought, though any that turned up count. They could raise or lower the barrier. Each migration barrier counts from the lowest state in its own cell, so where the boundary binds the mover it can have a higher one than the crystal and still carry more.", "known_errors": "In random cases without a gap, a second search, twice as hard and on another potential, changed the easiest direction's value by 0.03 eV on average (2% of the mean value), and by over 0.1 eV in 4 of 32, and the other direction's by 0.02 eV on average (1% of the mean value), and by over 0.1 eV in 3 of 32. In tests, mostly of metals' grain boundaries, a new search in a cell of about twice the area changed the easiest direction's value by 0.15 eV on average (8% of the mean value), and by over 0.1 eV in 7 of 12, and the other direction's by 0.13 eV on average (6% of the mean value), and by over 0.1 eV in 3 of 11. One ordered boundary or interface at 0 K isn't a real one, which is more disordered and has many routes. ", "lab_check": "Too few measurements could be compared to pass or fail our migration barriers in conducting compounds. The mean error of r²SCAN was 1.56 eV for 3 loosely measured activation energies of guests in films of TiN (205% of their size, with all of ours too high). Such measurements disagree widely, and a film may have open gaps between its grains.", "clean_boundary": {"method": "r²SCAN", "crystal": "L12", "sigma": 5, "disorientation_deg": 36.87, "energy_J_m2": 0.948, "excess_volume_A": 0.36, "work_of_separation_J_m2": 2.34, "roomiest_hole_radius_A": 2.33, "roomiest_hole_radius_in_the_bulk_A": 2.04, "repeat_in_coincidence_cells": 1, "found_by": "A search of 14,203 trials on interatomic potentials, ranked by the learned PET-MAD, varied the grains' slide, the boundary's number of atoms and its repeat, at the crystal's composition. r²SCAN relaxed the lowest candidates, and this is the lowest of those that ended soundly, or the simplest that ties with it."}, "in_the_perfect_crystal": [{"defect": "Pd in place of Al, with one Al vacancy", "searched": {"PET-MAD": {"starts": 30, "forms": 9, "paths": 21}, "r²SCAN": {"forms": 9, "paths": 3, "further_tops_looked_at": 3}}, "forms": [{"form": "A", "Pd": {"neighbours_A": {"Al": [2.79, 2.8, 2.8, 2.81, 2.81, 2.81, 2.82, 2.82], "Sc": [2.95, 2.95, 2.96, 2.96]}, "next_atom_beyond_those_A": 4.07, "Voronoi_volume_A3": 16.4, "from_the_nearest_Al_site_A": 0.01, "Bader_charge_e": -1.84}, "emptiest_Al_site_before_it_was_emptied": {"neighbours_A": {"Sc": [2.89, 2.89, 2.89, 2.89], "Al": [2.89, 2.89, 2.89, 2.89, 2.89, 2.89, 2.89, 2.89]}, "next_atom_beyond_those_A": 4.09, "Voronoi_volume_A3": 17.1}, "nearest_atom_to_that_site_now_A": 2.85, "Pd_to_that_A": 7.64, "over_the_lowest_form_eV": {"r²SCAN": 0.0}}, {"form": "B", "Pd": {"neighbours_A": {"Al": [2.8, 2.8, 2.8, 2.8, 2.81, 2.81, 2.81, 2.81], "Sc": [2.95, 2.95, 2.96, 2.96]}, "next_atom_beyond_those_A": 4.07, "Voronoi_volume_A3": 16.4, "from_the_nearest_Al_site_A": 0.01, "Bader_charge_e": -1.86}, "emptiest_Al_site_before_it_was_emptied": {"neighbours_A": {"Sc": [2.89, 2.89, 2.89, 2.89], "Al": [2.89, 2.89, 2.89, 2.89, 2.89, 2.89, 2.89, 2.89]}, "next_atom_beyond_those_A": 4.09, "Voronoi_volume_A3": 17.1}, "nearest_atom_to_that_site_now_A": 2.85, "Pd_to_that_A": 5.77, "over_the_lowest_form_eV": {"r²SCAN": 0.02}}, {"form": "C", "Pd": {"neighbours_A": {"Al": [2.79, 2.79, 2.8, 2.8, 2.81, 2.81, 2.81, 2.84], "Sc": [2.95, 2.95, 2.96, 2.96]}, "next_atom_beyond_those_A": 4.07, "Voronoi_volume_A3": 16.4, "from_the_nearest_Al_site_A": 0.02, "Bader_charge_e": -1.85}, "emptiest_Al_site_before_it_was_emptied": {"neighbours_A": {"Sc": [2.89, 2.89, 2.89, 2.89], "Al": [2.89, 2.89, 2.89, 2.89, 2.89, 2.89, 2.89, 2.89]}, "next_atom_beyond_those_A": 4.09, "Voronoi_volume_A3": 17.1}, "nearest_atom_to_that_site_now_A": 2.85, "Pd_to_that_A": 5.02, "over_the_lowest_form_eV": {"r²SCAN": 0.05}}, {"form": "D", "Pd": {"neighbours_A": {"Al": [2.72, 2.76, 2.76, 2.8, 2.8, 2.81, 2.82], "Sc": [2.9, 2.91, 2.97, 2.97]}, "next_atom_beyond_those_A": 4.01, "Voronoi_volume_A3": 17.3, "from_the_nearest_Al_site_A": 0.11, "Bader_charge_e": -1.87}, "emptiest_Al_site_before_it_was_emptied": {"neighbours_A": {"Sc": [2.89, 2.89, 2.89, 2.89], "Al": [2.89, 2.89, 2.89, 2.89, 2.89, 2.89, 2.89, 2.89]}, "next_atom_beyond_those_A": 4.09, "Voronoi_volume_A3": 17.1}, "nearest_atom_to_that_site_now_A": 2.78, "Pd_to_that_A": 3.0, "over_the_lowest_form_eV": {"r²SCAN": 0.23}}], "main_hops": [{"hop": 1, "between_forms": ["C", "D"], "atoms_that_move_A": [["Al", 2.89]], "Al_at_the_top": {"neighbours_A": {"Al": [2.54, 2.54, 2.92, 2.95], "Sc": [2.76, 2.77]}, "next_atom_beyond_those_A": 3.4, "Voronoi_volume_A3": 21.5, "Bader_charge_e": -0.73}, "top_over_its_two_ends_eV": {"r²SCAN": [1.19, 1.01]}, "top_over_the_lowest_form_eV": {"r²SCAN": 1.24}}, {"hop": 2, "between_forms": ["D", "D"], "atoms_that_move_A": [["Pd", 3.1]], "Pd_at_the_top": {"neighbours_A": {"Al": [2.42, 2.42, 2.49, 2.63]}, "next_atom_beyond_those_A": 2.98, "Voronoi_volume_A3": 20.3, "Bader_charge_e": -2.29}, "top_over_its_two_ends_eV": {"r²SCAN": [1.13, 1.13]}, "top_over_the_lowest_form_eV": {"r²SCAN": 1.36}}], "lowest_route_in_any_direction": {"hops_in_a_repeat": 8, "repeat_A": 4.09, "highest_hop": 2, "migration_barrier_eV": {"r²SCAN": 1.36, "PBEsol": 1.43, "RPBE": 1.21}}}], "at_the_boundary": [{"defect": "Pd in place of Al, with one Al vacancy", "searched": {"PET-MAD": {"starts": 292, "forms": 285, "paths": 449}, "r²SCAN": {"forms": 24, "paths": 15, "further_tops_looked_at": 7}}, "forms": [{"form": "A", "Pd": {"height_A": 1.06, "neighbours_A": {"Al": [2.53, 2.61, 2.61, 2.63, 2.68, 2.72, 2.72, 2.72], "Sc": [3.14, 3.14]}, "next_atom_beyond_those_A": 3.72, "Voronoi_volume_A3": 15.8, "from_the_nearest_Al_site_A": 0.21}, "emptiest_Al_site_before_it_was_emptied": {"height_A": 0.86, "neighbours_A": {"Al": [2.65, 2.7, 2.72, 2.72, 2.72, 2.76, 2.82, 2.82], "Sc": [3.01, 3.01]}, "next_atom_beyond_those_A": 3.91, "Voronoi_volume_A3": 16.8}, "nearest_atom_to_that_site_now_A": 2.55, "Pd_to_that_A": 4.09, "over_the_lowest_form_eV": {"r²SCAN": 0.0}}, {"form": "B", "Pd": {"height_A": 0.19, "neighbours_A": {"Al": [2.49, 2.5, 2.5, 2.56, 2.74], "Sc": [2.87, 2.87, 2.97, 2.97]}, "next_atom_beyond_those_A": 3.55, "Voronoi_volume_A3": 15.6, "from_the_nearest_Al_site_A": 0.19}, "emptiest_Al_site_before_it_was_emptied": {"height_A": 1.88, "neighbours_A": {"Al": [2.54, 2.71, 2.71, 2.72, 2.73, 3.15], "Sc": [2.87, 2.87, 2.95, 2.95]}, "next_atom_beyond_those_A": 3.81, "Voronoi_volume_A3": 17.0}, "nearest_atom_to_that_site_now_A": 2.26, "Pd_to_that_A": 3.22, "over_the_lowest_form_eV": {"r²SCAN": 0.95}}, {"form": "C", "Pd": {"height_A": 0.41, "neighbours_A": {"Al": [2.4, 2.43, 2.53, 2.53, 2.62, 2.62, 2.91], "Sc": [2.59]}, "next_atom_beyond_those_A": 3.51, "Voronoi_volume_A3": 15.7, "from_the_nearest_Al_site_A": 2.13}, "emptiest_Al_site_before_it_was_emptied": {"height_A": 0.86, "neighbours_A": {"Al": [2.65, 2.7, 2.72, 2.72, 2.72, 2.76, 2.82, 2.82], "Sc": [3.01, 3.01]}, "next_atom_beyond_those_A": 3.91, "Voronoi_volume_A3": 16.8}, "nearest_atom_to_that_site_now_A": 2.47, "Pd_to_that_A": 2.47, "over_the_lowest_form_eV": {"r²SCAN": 0.97}}, {"form": "D", "Pd": {"height_A": 1.97, "neighbours_A": {"Al": [2.49, 2.57, 2.59, 2.59, 2.61], "Sc": [2.84, 2.84, 2.95, 2.95]}, "next_atom_beyond_those_A": 3.72, "Voronoi_volume_A3": 16.0, "from_the_nearest_Al_site_A": 0.13}, "emptiest_Al_site_before_it_was_emptied": {"height_A": 0.38, "neighbours_A": {"Al": [2.65, 2.65, 2.65, 2.73, 2.76, 3.15], "Sc": [2.85, 2.85, 2.96, 2.96]}, "next_atom_beyond_those_A": 3.8, "Voronoi_volume_A3": 16.7}, "nearest_atom_to_that_site_now_A": 2.52, "Pd_to_that_A": 3.28, "over_the_lowest_form_eV": {"r²SCAN": 1.32}}], "main_hops": [{"hop": 1, "between_forms": ["A", "C"], "atoms_that_move_A": [["Pd", 2.56]], "Pd_at_the_top": {"height_A": 0.14, "neighbours_A": {"Al": [2.41, 2.44, 2.52, 2.56, 2.78], "Sc": [2.53]}, "next_atom_beyond_those_A": 3.25, "Voronoi_volume_A3": 17.3}, "top_over_its_two_ends_eV": {"r²SCAN": [1.85, 0.89]}, "top_over_the_lowest_form_eV": {"r²SCAN": 1.85}}, {"hop": 2, "between_forms": ["one that isn't listed", "one that isn't listed"], "atoms_that_move_A": [["Al", 2.66]], "Al_at_the_top": {"height_A": 1.17, "neighbours_A": {"Al": [2.56, 2.62, 2.69, 2.85, 3.04, 3.11, 3.28], "Sc": [2.83]}, "next_atom_beyond_those_A": 3.67, "Voronoi_volume_A3": 21.1}, "top_over_the_lowest_form_eV": {"r²SCAN": 2.8}}, {"hop": 3, "between_forms": ["one that isn't listed", "one that isn't listed"], "atoms_that_move_A": [["Al", 2.62]], "Al_at_the_top": {"height_A": 3.15, "neighbours_A": {"Pd": [2.42], "Al": [2.63, 2.95, 3.09], "Sc": [2.8, 2.88]}, "next_atom_beyond_those_A": 3.32, "Voronoi_volume_A3": 21.8}, "top_over_the_lowest_form_eV": {"r²SCAN": 2.87}}, {"hop": 4, "between_forms": ["B", "D"], "atoms_that_move_A": [["Pd", 3.35]], "Pd_at_the_top": {"height_A": 1.32, "neighbours_A": {"Al": [2.42, 2.74, 2.87, 2.9, 2.9], "Sc": [2.52, 2.52]}, "next_atom_beyond_those_A": 3.57, "Voronoi_volume_A3": 19.2}, "top_over_its_two_ends_eV": {"r²SCAN": [1.93, 1.56]}, "top_over_the_lowest_form_eV": {"r²SCAN": 2.89}}], "lowest_route_along_[001]": {"hops_in_a_repeat": 6, "repeat_A": {"[001]": 4.09, "[1-30]": 0.0}, "highest_hop": 1, "migration_barrier_eV": {"r²SCAN": 1.85, "PBEsol": 1.76, "RPBE": 1.61}}, "lowest_route_along_[1-30]": {"hops_in_a_repeat": 31, "repeat_A": {"[001]": 0.0, "[1-30]": 12.92}, "highest_hop": 4, "migration_barrier_eV": {"r²SCAN": 2.89, "PBEsol": 2.75, "RPBE": 2.49}}}], "result": {"in the perfect crystal": {"migration_barrier_eV": {"r²SCAN": 1.36, "PBEsol": 1.43, "RPBE": 1.21}}, "along [001]": {"migration_barrier_eV": {"r²SCAN": 1.85, "PBEsol": 1.76, "RPBE": 1.61}}, "along [1-30]": {"migration_barrier_eV": {"r²SCAN": 2.89, "PBEsol": 2.75, "RPBE": 2.49}}, "segregation_energy_eV_negative_if_bound": {"r²SCAN": -2.04, "PBEsol": -1.94, "RPBE": -1.7}, "easiest_top_over_the_lowest_state_in_the_perfect_crystal_eV": {"r²SCAN": -0.18, "PBEsol": -0.18, "RPBE": -0.08}, "easiest_direction_less_the_perfect_crystal_eV": {"r²SCAN": 0.5, "PBEsol": 0.33, "RPBE": 0.4}, "agreement": "The methods agree on the sign. In r²SCAN, PBEsol and RPBE the migration barrier is higher along the boundary. They span 0.17 eV, or 34% of the largest.", "with_the_segregation_energy_counted": {"about": "That difference plus the segregation energy is the change in the activation energy of the flux that this defect carries, while it's dilute and in equilibrium with the perfect crystal. A strongly bound one soon fills its sites, and then gains less. Another defect may carry more.", "easiest_direction_less_the_perfect_crystal_eV": {"r²SCAN": -1.54, "PBEsol": -1.62, "RPBE": -1.29}, "agreement": "The methods agree on the sign. In r²SCAN, PBEsol and RPBE that flux has a lower activation energy along the boundary. They span 0.33 eV, or 20% of the largest."}, "log10_rates": {"about": "The common logarithm of (kT/h) exp(−E/kT), per second, with that migration barrier as E. The prefactor is assumed, and entropies and correlation are left out, so it may be off by a few powers of ten. It's for a defect that is already there.", "at_100_C": {"easiest direction": {"r²SCAN": -12.1, "PBEsol": -10.9, "RPBE": -8.9, "spread": 3.2}, "perfect crystal": {"r²SCAN": -5.5, "PBEsol": -6.4, "RPBE": -3.5, "spread": 2.9}}, "at_400_C": {"easiest direction": {"r²SCAN": -0.7, "PBEsol": -0.0, "RPBE": 1.1, "spread": 1.8}, "perfect crystal": {"r²SCAN": 3.0, "PBEsol": 2.4, "RPBE": 4.1, "spread": 1.7}}}}, "structures": {"of": "Pd in place of Al, with one Al vacancy, at the boundary, relaxed in r²SCAN", "cell_A": [[8.1732, 0.0, 0.0], [4.0866, 12.923, 0.0], [0.0, 0.0, 29.1493]], "boundary_at_z_A": 14.57, "symbols": "Sc Sc Sc Sc Sc Sc Al Al Al Al Al Al Al Al Al Al Al Al Al Al Al Al Al Al Sc Sc Sc Sc Sc Sc Sc Sc Sc Sc Sc Sc Sc Sc Sc Sc Sc Sc Sc Sc Sc Sc Sc Sc Sc Sc Sc Sc Sc Sc Sc Sc Sc Sc Sc Sc Sc Sc Al Al Al Al Al Al Al Al Al Al Al Al Al Al Al Al Al Al Al Al Al Al Al Al Al Al Al Al Al Al Al Al Al Al Al Al Al Al Al Al Al Al Al Al Al Al Al Al Al Al Al Al Al Al Al Al Al Al Al Al Al Al Al Al Al Al Al Al Al Al Al Al Al Al Al Al Al Al Al Al Al Al Al Al Al Al Al Al Al Al Al Al Al Al Al Al Al Al Al Al Al Al Al Al Al Al Al Al Al Al Al Al Pd", "lowest_form_A": [[3.06, 11.27, 1.95], [1.02, 10.69, 28.38], [1.02, 3.98, 28.72], [7.15, 11.27, 1.95], [5.11, 10.69, 28.38], [5.11, 3.98, 28.72], [3.06, 8.68, 0.65], [3.06, 2.18, 0.86], [1.02, 6.67, 1.2], [1.02, 0.28, 1.24], [3.06, 4.71, 1.86], [3.06, 8.88, 27.26], [3.06, 2.26, 27.37], [3.06, 12.73, 28.6], [3.06, 6.12, 28.77], [7.15, 8.68, 0.65], [7.15, 2.18, 0.86], [5.11, 6.67, 1.2], [5.11, 0.28, 1.24], [7.15, 4.71, 1.86], [7.15, 8.88, 27.26], [7.15, 2.26, 27.37], [7.15, 12.73, 28.6], [7.15, 6.12, 28.77], [3.06, 7.35, 3.22], [3.07, 3.5, 4.55], [3.06, 12.52, 5.81], [3.06, 8.63, 7.12], [3.06, 4.76, 8.44], [3.06, 0.85, 9.71], [3.06, 9.92, 10.94], [3.07, 5.99, 12.4], [3.06, 2.18, 13.83], [3.06, 8.95, 14.13], [1.02, 1.68, 16.5], [1.02, 5.62, 17.77], [1.02, 9.45, 19.08], [1.02, 0.41, 20.34], [1.02, 4.29, 21.66], [1.02, 8.16, 22.98], [1.02, 12.05, 24.24], [1.02, 2.98, 25.48], [1.02, 6.9, 26.94], [7.15, 7.35, 3.22], [7.15, 3.5, 4.55], [7.15, 12.52, 5.81], [7.15, 8.63, 7.12], [7.15, 4.76, 8.44], [7.15, 0.85, 9.71], [7.16, 9.92, 10.94], [7.14, 5.99, 12.4], [7.16, 2.18, 13.83], [7.16, 8.95, 14.13], [5.11, 1.7, 16.51], [5.11, 5.62, 17.77], [5.11, 9.45, 19.08], [5.11, 0.42, 20.36], [5.11, 4.3, 21.66], [5.11, 8.16, 22.98], [5.11, 12.05, 24.23], [5.11, 2.98, 25.48], [5.11, 6.9, 26.94], [1.02, 9.31, 2.44], [1.02, 2.92, 2.51], [3.06, 0.91, 3.26], [1.02, 11.9, 3.86], [1.02, 5.42, 3.86], [3.06, 9.94, 4.5], [1.02, 8.0, 5.16], [1.02, 1.55, 5.17], [3.06, 6.06, 5.83], [1.02, 10.58, 6.45], [1.02, 4.13, 6.49], [3.07, 2.18, 7.13], [1.02, 0.24, 7.76], [1.02, 6.7, 7.76], [3.06, 11.22, 8.4], [1.02, 9.26, 9.07], [1.02, 2.81, 9.1], [3.06, 7.33, 9.77], [1.02, 11.86, 10.36], [1.02, 5.44, 10.39], [3.06, 3.4, 11.04], [1.02, 1.44, 11.72], [1.02, 8.04, 11.8], [3.06, 12.42, 12.37], [1.02, 3.99, 12.7], [1.02, 10.64, 12.92], [1.02, 0.05, 14.14], [1.02, 6.81, 14.22], [1.02, 4.27, 15.22], [3.07, 6.3, 15.78], [3.05, 12.62, 15.83], [1.02, 8.31, 16.39], [3.06, 3.65, 17.0], [3.1, 10.09, 17.03], [1.02, 12.06, 17.83], [3.06, 1.05, 18.4], [3.07, 7.57, 18.35], [1.02, 3.01, 19.04], [3.06, 4.95, 19.7], [3.07, 11.39, 19.69], [1.02, 6.89, 20.36], [3.06, 2.36, 20.99], [3.06, 8.81, 21.02], [1.02, 10.74, 21.66], [3.07, 12.68, 22.29], [3.06, 6.23, 22.3], [1.02, 1.7, 22.92], [3.06, 3.65, 23.6], [3.06, 10.1, 23.62], [1.02, 5.58, 24.31], [3.07, 1.04, 24.87], [3.07, 7.47, 24.93], [1.02, 9.49, 25.58], [3.06, 11.41, 26.22], [3.06, 4.87, 26.33], [1.02, 0.45, 26.89], [5.11, 9.31, 2.44], [5.11, 2.92, 2.51], [7.15, 0.91, 3.26], [5.11, 11.9, 3.86], [5.11, 5.42, 3.86], [7.15, 9.94, 4.5], [5.11, 8.0, 5.16], [5.11, 1.55, 5.17], [7.15, 6.06, 5.83], [5.11, 10.58, 6.45], [5.11, 4.13, 6.49], [7.15, 2.18, 7.13], [5.11, 0.24, 7.76], [5.11, 6.7, 7.76], [7.15, 11.22, 8.4], [5.11, 9.26, 9.07], [5.11, 2.81, 9.1], [7.15, 7.33, 9.77], [5.11, 11.85, 10.36], [5.11, 5.43, 10.39], [7.15, 3.4, 11.04], [5.11, 1.46, 11.69], [5.11, 8.04, 11.78], [7.15, 12.42, 12.37], [5.11, 3.98, 12.7], [5.11, 10.62, 12.86], [5.11, 0.12, 14.12], [5.11, 6.86, 14.22], [5.11, 4.29, 15.22], [5.11, 8.37, 16.37], [7.15, 6.3, 15.78], [7.16, 12.62, 15.83], [7.15, 3.65, 17.0], [7.11, 10.09, 17.03], [5.11, 11.98, 17.67], [7.15, 1.05, 18.4], [7.15, 7.57, 18.35], [5.11, 3.02, 19.04], [7.15, 4.95, 19.7], [7.14, 11.39, 19.69], [5.11, 6.89, 20.36], [7.15, 2.36, 20.99], [7.16, 8.81, 21.02], [5.11, 10.74, 21.66], [7.15, 12.68, 22.29], [7.15, 6.23, 22.3], [5.11, 1.7, 22.93], [7.15, 3.65, 23.6], [7.15, 10.1, 23.62], [5.11, 5.58, 24.3], [7.15, 1.04, 24.87], [7.15, 7.47, 24.93], [5.11, 9.49, 25.58], [7.15, 11.41, 26.22], [7.15, 4.87, 26.33], [5.11, 0.45, 26.89], [1.02, 10.82, 15.63]], "top_of_the_easiest_route_A": [[3.06, 11.27, 1.95], [1.02, 10.69, 28.38], [1.02, 3.98, 28.72], [7.15, 11.27, 1.95], [5.11, 10.69, 28.38], [5.11, 3.98, 28.72], [3.06, 8.68, 0.65], [3.06, 2.18, 0.86], [1.02, 6.67, 1.2], [1.02, 0.28, 1.24], [3.06, 4.71, 1.86], [3.06, 8.88, 27.26], [3.06, 2.26, 27.37], [3.06, 12.73, 28.6], [3.06, 6.12, 28.77], [7.15, 8.68, 0.65], [7.15, 2.18, 0.86], [5.11, 6.67, 1.2], [5.11, 0.28, 1.24], [7.15, 4.71, 1.86], [7.15, 8.88, 27.26], [7.15, 2.26, 27.37], [7.15, 12.73, 28.6], [7.15, 6.12, 28.77], [3.06, 7.34, 3.22], [3.06, 3.49, 4.55], [3.06, 12.51, 5.81], [3.06, 8.62, 7.12], [3.06, 4.73, 8.44], [3.05, 0.83, 9.72], [3.06, 9.89, 10.91], [3.07, 5.95, 12.4], [3.07, 2.18, 13.84], [3.14, 8.69, 14.0], [1.06, 1.75, 16.54], [1.03, 5.65, 17.77], [1.02, 9.47, 19.08], [1.02, 0.44, 20.36], [1.03, 4.32, 21.67], [1.03, 8.18, 22.97], [1.02, 12.06, 24.23], [1.02, 2.99, 25.48], [1.02, 6.91, 26.94], [7.15, 7.34, 3.22], [7.15, 3.49, 4.55], [7.15, 12.51, 5.81], [7.15, 8.62, 7.12], [7.15, 4.73, 8.44], [7.15, 0.83, 9.72], [7.13, 9.9, 10.93], [7.16, 5.95, 12.39], [7.14, 2.2, 13.85], [7.15, 8.95, 14.12], [5.07, 1.74, 16.55], [5.12, 5.63, 17.78], [5.11, 9.48, 19.07], [5.11, 0.43, 20.35], [5.11, 4.32, 21.67], [5.11, 8.18, 22.98], [5.11, 12.06, 24.24], [5.11, 2.99, 25.48], [5.11, 6.91, 26.94], [1.02, 9.3, 2.44], [1.02, 2.91, 2.51], [3.06, 0.91, 3.26], [1.02, 11.89, 3.86], [1.02, 5.41, 3.86], [3.06, 9.93, 4.49], [1.02, 7.98, 5.16], [1.02, 1.54, 5.18], [3.06, 6.05, 5.82], [1.02, 10.56, 6.45], [1.02, 4.11, 6.49], [3.06, 2.16, 7.14], [1.01, 0.22, 7.76], [1.02, 6.67, 7.75], [3.06, 11.2, 8.39], [1.01, 9.24, 9.05], [1.02, 2.78, 9.1], [3.06, 7.29, 9.75], [1.01, 11.84, 10.34], [1.02, 5.4, 10.38], [3.06, 3.36, 11.04], [1.01, 1.42, 11.74], [1.01, 7.98, 11.75], [3.05, 12.39, 12.41], [1.02, 3.96, 12.7], [0.95, 10.56, 12.75], [1.0, 0.09, 14.17], [1.0, 6.82, 14.24], [1.02, 4.29, 15.22], [3.08, 6.29, 15.77], [3.11, 12.89, 15.99], [1.05, 8.48, 16.33], [3.07, 3.69, 17.02], [3.12, 10.15, 17.0], [1.01, 11.99, 17.66], [3.06, 1.07, 18.43], [3.07, 7.61, 18.31], [1.03, 3.04, 19.07], [3.07, 4.99, 19.71], [3.07, 11.42, 19.66], [1.03, 6.91, 20.36], [3.07, 2.38, 21.0], [3.07, 8.83, 21.0], [1.03, 10.76, 21.65], [3.07, 12.69, 22.29], [3.07, 6.25, 22.3], [1.03, 1.72, 22.94], [3.07, 3.67, 23.61], [3.07, 10.11, 23.62], [1.02, 5.6, 24.31], [3.07, 1.05, 24.87], [3.07, 7.49, 24.93], [1.02, 9.5, 25.58], [3.07, 11.41, 26.22], [3.07, 4.88, 26.33], [1.02, 0.46, 26.89], [5.11, 9.3, 2.44], [5.11, 2.91, 2.51], [7.15, 0.91, 3.26], [5.11, 11.89, 3.86], [5.11, 5.41, 3.86], [7.15, 9.93, 4.49], [5.11, 7.99, 5.16], [5.11, 1.54, 5.17], [7.15, 6.05, 5.82], [5.11, 10.56, 6.45], [5.11, 4.11, 6.49], [7.15, 2.16, 7.13], [5.1, 0.23, 7.76], [5.11, 6.67, 7.75], [7.14, 11.2, 8.39], [5.1, 9.23, 9.05], [5.1, 2.78, 9.1], [7.15, 7.3, 9.76], [5.09, 11.83, 10.38], [5.11, 5.4, 10.38], [7.15, 3.37, 11.04], [5.1, 1.42, 11.73], [5.11, 7.99, 11.77], [7.11, 12.39, 12.41], [5.11, 3.97, 12.7], [5.06, 10.6, 12.91], [5.07, 0.12, 14.17], [5.16, 6.78, 14.22], [5.13, 4.27, 15.23], [5.13, 8.35, 16.37], [7.16, 6.3, 15.82], [7.13, 12.65, 15.88], [7.16, 3.67, 17.02], [7.14, 10.13, 16.99], [5.12, 12.03, 17.72], [7.16, 1.11, 18.45], [7.16, 7.6, 18.36], [5.11, 3.04, 19.07], [7.16, 4.98, 19.71], [7.15, 11.41, 19.68], [5.11, 6.91, 20.36], [7.16, 2.38, 21.01], [7.16, 8.83, 21.01], [5.11, 10.76, 21.65], [7.16, 12.69, 22.29], [7.16, 6.25, 22.3], [5.11, 1.72, 22.93], [7.15, 3.67, 23.61], [7.15, 10.11, 23.62], [5.11, 5.6, 24.31], [7.15, 1.05, 24.87], [7.15, 7.48, 24.93], [5.11, 9.5, 25.58], [7.15, 11.41, 26.22], [7.15, 4.88, 26.33], [5.11, 0.46, 26.89], [2.34, 10.99, 14.71]]}, "run_times": ["search for forms and paths on the learned potential PET-MAD (175 atoms): 3,875 s on 16 vCPUs (Intel Xeon).", "r²SCAN relaxations of forms, paths and saddles in the DFT code, 13 runs (175 atoms): 11 to 79 s each on one H100.", "force constants on the learned potential PET-MAD, from which DFT's optimiser starts, 12 runs (175 atoms): 51 to 207 s each on 8 vCPUs (AMD EPYC, Intel Xeon).", "search for forms and paths on the learned potential PET-MAD, 12 runs (107 to 175 atoms): 2 to 308 s each on 8 vCPUs (AMD EPYC, Intel Xeon).", "r²SCAN single point, with a search for lower electronic states, in the DFT code, 8 runs (175 atoms): 39 to 48 s each on one H100.", "PBEsol stresses of the perfect crystal, for its lattice, in the DFT code (4 atoms): 5 s on 16 vCPUs (AMD EPYC).", "PBEsol single point, with a search for lower electronic states, in the DFT code, 5 runs (175 to 176 atoms): 22 to 27 s each on one H100.", "RPBE stresses of the perfect crystal, for its lattice, in the DFT code (4 atoms): 5 s on 16 vCPUs (AMD EPYC).", "RPBE single point, with a search for lower electronic states, in the DFT code, 5 runs (175 to 176 atoms): 22 to 27 s each on one H100.", "r²SCAN single point, with a search for lower electronic states, in the DFT code (176 atoms): 545 s on 16 vCPUs (Intel Xeon).", "r²SCAN relaxations of forms, paths and saddles in the DFT code, 9 runs (107 atoms): 135 to 575 s each on 8 vCPUs (AMD EPYC 9755).", "r²SCAN single point, with a search for lower electronic states, in the DFT code, 7 runs (107 to 108 atoms): 280 to 413 s each on 8 vCPUs (AMD EPYC, AMD EPYC 9755).", "PBEsol single point, with a search for lower electronic states, in the DFT code, 4 runs (107 to 108 atoms): 115 to 142 s each on 8 vCPUs (AMD EPYC, AMD EPYC 9755).", "RPBE single point, with a search for lower electronic states, in the DFT code, 4 runs (107 to 108 atoms): 105 to 196 s each on 8 vCPUs (AMD EPYC, AMD EPYC 9755)."]}